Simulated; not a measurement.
{"formula": "(NH4)4P4S8·2H2O", "space_group": "Pbam", "property": "effective masses", "method": {"name": "r²SCAN+rVV10 without spin–orbit coupling or phonons, as the bare bands' conductivity masses, averaged over each edge's carriers at 300 K", "program": "The DFT code and BoltzTraP2 26.3.1"}, "notes": ["A carrier's mass is the harmonic mean over directions.", "The distance to the next band is the least at one k-point, among the states within 0.1 eV of the edge.", "Coordinates of k are in the reciprocal axes of the conventional cell.", "The remaining notes are on the crystal's structure and ground state.", "In a crystal of molecules, the gap in r²SCAN+rVV10 was typically 35 to 45% narrower than by G₀W₀ in our tests."], "values": {"electron_mass_mₑ": 3.0, "electron_masses_by_direction_mₑ": {"along c": 2.0, "along a": 2.8, "along b": 8.1}, "electron_density_of_states_mass_mₑ": 3.8, "effective_density_of_conduction_states_at_300_K_per_cm3": 1.9e+20, "conduction_bottom_at": "near k = (0.11, 0, 0)", "distance_to_the_next_conduction_band_eV": 0.0, "hole_mass_mₑ": 3.1, "hole_masses_by_direction_mₑ": {"along c": 1.7, "along b": 3.5, "along a": 10}, "hole_density_of_states_mass_mₑ": 3.3, "effective_density_of_valence_states_at_300_K_per_cm3": 1.5e+20, "valence_top_at": "zone-boundary point k = (0, 0, 0.5)", "distance_to_the_next_valence_band_eV": 0.0}, "structure": {"cell": {"a": 8.143, "b": 14.008, "c": 8.645}, "sites": [["N", "4g", 0.1973, 0.1905, 0], ["N", "4h", 0.1151, 0.8415, 0.5], ["H", "4g", 0.0713, 0.1856, 0], ["H", "4g", 0.2382, 0.2607, 0], ["H", "4h", 0.2399, 0.8312, 0.5], ["H", "4h", 0.0918, 0.9133, 0.5], ["H", "8i", 0.065, 0.8088, 0.4044], ["H", "8i", 0.1843, 0.9105, 0.089], ["H", "8i", 0.2615, 0.655, 0.0967], ["P", "8i", 0.0808, 0.5675, 0.3661], ["O", "4g", 0.1498, 0.8729, 0], ["S", "8i", 0.0426, 0.3233, 0.2769], ["S", "8i", 0.1951, 0.0386, 0.2883]], "relaxed_in": "r²SCAN+rVV10", "starting_structure": "a measured one from the Crystallography Open Database"}, "ground_state": {"method": "r²SCAN+rVV10", "program": "dft", "energy_above_hull_meV_per_atom": 14, "magnetic_order": "none"}, "notes_on_the_results": {"on_the_method": {"known_error": "We have no test on crystals of molecules or on bands as narrow as its electrons' and holes', whose masses depend strongly on the functional, and whose real carriers often hop as small polarons."}}, "run_times": {"this_property": ["r²SCAN+rVV10 single point with band energies, 7 runs (76 atoms, 12 k-points): from 7 s (bands at 1 k-point) to 1.9 min (bands at 320 k-points) on 16 vCPUs (AMD EPYC), summing to 6.3 min.", "BoltzTraP2, band interpolation and Boltzmann transport (76 atoms, 13 bands, 439 irreducible k-points): 10 s on 4 vCPUs (Intel Xeon).", "Together these used 1.7 vCPU-hours."]}}